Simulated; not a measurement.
{"formula": "KCrTeO6", "space_group": "P312", "property": "electric field gradients and quadrupole couplings", "method": {"name": "r²SCAN", "program": "dft", "known_error": "In our tests on 74 crystals, none a known magnet or with a U, 83 quadrupole couplings lay typically 10% from the measured ones, but small ones can be far off, and in four salts with nearly degenerate d orbitals Fe's Mössbauer splittings were mostly 1.6 to 3 times too large."}, "notes": ["The gradients are for atoms at rest. Vzz is the tensor's principal value of largest size. A coupling is the size of eQVzz/h, for the isotope's tabulated quadrupole moment Q (Stone, IAEA, INDC(NDS)-0833, 2021).", "Spin–orbit coupling is left out, which can move the gradients at and beside Te. In our tests it moved some heavy elements' by next to nothing, and Bi's in Bi₂Se₃ by over half.", "The gradients are those of the magnetic state, whose order, uneven filling of the orbitals or slight distortion can give a site a gradient or an asymmetry that the structure's symmetry forbids. Where it makes a site's atoms differ, the largest is given. An NQR line leaves out the hyperfine field of that order, which would split it.", "The remaining notes are on the crystal's structure and ground state.", "r²SCAN can choose the wrong magnetic order, or give one to a crystal that really has none."], "caution": "The crystal's structure or ground state is in some doubt; see the notes after the results.", "structure": {"cell": {"a": 5.095, "c": 5.933}, "sites": [["K", "1a", 0, 0, 0], ["Cr", "1d", "1/3", "2/3", 0.5], ["Te", "1f", "2/3", "1/3", 0.5], ["O", "6l", 0.0099, 0.4052, 0.6831]], "relaxed_in": "r²SCAN", "starting_structure": "a calculated one from the Alexandria database"}, "values": {"sites": {"K": {"Vzz_1e21_V_per_m2": -1.21, "asymmetry": 0.01, "Vzz_axis": "along c", "isotope": "39K", "quadrupole_coupling_size_MHz": 1.77, "highest_NQR_line_MHz": 0.885}, "Cr": {"Vzz_1e21_V_per_m2": -11.6, "asymmetry": 0.03, "isotope": "53Cr", "quadrupole_coupling_size_MHz": 42.1, "highest_NQR_line_MHz": 21.0}, "Te": {"Vzz_1e21_V_per_m2": 2.22, "asymmetry": 0.09}, "O": {"Vzz_1e21_V_per_m2": 7.91, "asymmetry": 0.59, "isotope": "17O", "quadrupole_coupling_size_MHz": 4.9, "highest_NQR_line_MHz": 1.39}}}, "ground_state": {"method": "r²SCAN", "program": "dft", "energy_above_hull_meV_per_atom": 89, "magnetic_order": "antiferromagnetic"}, "notes_on_the_results": {"notes": ["The remaining notes are on the crystal's structure and ground state.", "Without a U, the gap in r²SCAN of a compound with moments on an open d shell can be several times too narrow."]}, "run_times": {"this_property": ["r²SCAN single point with electric field gradients (18 atoms, 256 k-points, spin-polarised): 54 s on 16 vCPUs (Intel Xeon)."]}}